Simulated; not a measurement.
{"formula": "Cu2Au3Zn4", "space_group": "C2/m", "property": "plasma frequency and Fermi velocity", "method": {"name": "r²SCAN", "program": "The DFT code and BoltzTraP2 26.3.1", "known_error": "In our tests on 28 metals, its plasma frequencies missed the measured ones by 13% in the median and were mostly too high, most of all in the magnets Fe and FeSn, at 1.7 and 2.6 times the measured."}, "notes": ["BoltzTraP2 interpolated the bands from 3682 irreducible k-points. The sums over the Fermi surface are at 300 K, without spin–orbit coupling. The plasma frequency is Drude's, unscreened. All electrons are taken to have one mean free path λ, which isn't calculated. Correlations that make electrons heavier are left out."], "structure": {"cell": {"a": 8.753, "b": 3.787, "c": 8.29, "beta": 107.89}, "sites": [["Cu", "4i", 0.3363, 0, 0.7849], ["Au", "2a", 0, 0, 0], ["Au", "4i", 0.3301, 0, 0.4244], ["Zn", "4i", 0.0066, 0, 0.3323], ["Zn", "4i", 0.3324, 0, 0.1067]], "relaxed_in": "r²SCAN", "starting_structure": "a calculated one from the Alexandria database"}, "values": {"plasma_frequency_eV": 7.81, "rms_fermi_velocity_1e5_m_per_s": 11.1, "resistivity_times_mean_free_path_1e-16_ohm_m2": 9.32, "lowest_plasma_frequency_eV": 7.49, "highest_plasma_frequency_eV": 8.34, "resistivity_times_mean_free_path_along_best_axis_1e-16_ohm_m2": 8.29, "resistivity_times_mean_free_path_along_worst_axis_1e-16_ohm_m2": 10.1}, "ground_state": {"method": "r²SCAN", "program": "dft", "energy_above_hull_meV_per_atom": 19, "magnetic_order": "none"}, "notes_on_the_results": {"notes": ["The plasma frequency is 8.34 eV at 13° from [10−1], 7.58 along b and 7.49 at 16° from [101], with a root mean square of 7.81. On their own k-mesh, these sums have 0.27 states per eV and atom at the Fermi level.", "The resistivity times λ is 8.29 × 10⁻¹⁶ Ω m² at 16° from a, 9.76 along b and 10.1 at 16° from the normal to the ab plane, with a harmonic mean of 9.32."]}, "run_times": {"this_property": ["r²SCAN single point with band energies, 9 runs (9 atoms, 384 k-points): from 11 s (bands at 164 k-points) to 29 s (bands at 1,228 k-points) on 16 vCPUs (AMD EPYC), summing to 3.3 min.", "BoltzTraP2, band interpolation and Boltzmann transport, 3 runs (9 atoms, 6 bands): from 12 s (447 irreducible k-points) to 23 s (1,214 irreducible k-points) on 4 vCPUs (AMD EPYC), summing to 49 s.", "BoltzTraP2, band interpolation and Boltzmann transport (9 atoms, 6 bands, 3,682 irreducible k-points): 36 s on 32 vCPUs (AMD EPYC).", "Together these used 76 vCPU-minutes."]}}